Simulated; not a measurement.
{"formula": "Hf2PdPt", "space_group": "Amm2", "property": "Bader charges", "method": {"name": "r²SCAN, with Bader's analysis of the density", "program": "our DFT code", "known_error": "In our tests on over 100 crystals, our DFT code's and VASP's mean charges of an element differed by 0.01 e in the median, and by about 0.3 e at most, in perchlorates, where our DFT code's match a calculation with all the electrons."}, "notes": ["A Bader charge is not an oxidation state: in a salt it's usually smaller, and in an alloy it also counts how the atoms share the space.", "Our own script averages the atoms' charges, and gives any maximum of the density on a bond between two like atoms of a non-metal or metalloid to those atoms.", "Electrons between the atoms, as in an electride, count as an atom's unless the density has a maximum there.", "The values leave out spin–orbit coupling."], "structure": {"cell": {"a": 4.305, "b": 3.348, "c": 10.304}, "sites": [["Hf", "2a", 0, 0, 0], ["Hf", "2b", 0.5, 0, 0.2832], ["Pd", "2a", 0, 0, 0.7326], ["Pt", "2b", 0.5, 0, 0.5505]], "relaxed_in": "r²SCAN", "starting_structure": "a calculated one from the Open Quantum Materials Database"}, "values": {"mean_charges_e": {"Hf": 1.76, "Pd": -1.55, "Pt": -1.97}, "mean_basin_volumes_Å3": {"Hf": 13.7, "Pd": 22.2, "Pt": 24.7}}, "ground_state": {"method": "r²SCAN", "program": "our DFT code", "energy_above_hull_meV_per_atom": 0, "magnetic_order": "none"}, "run_times": {"this_property": ["Our DFT code, r²SCAN single point with Bader charges (4 atoms, 3,000 k-points): 70 s on 4 vCPUs (AMD EPYC)."]}}